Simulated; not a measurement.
{"series": "Selective deposition: each inhibitor on amorphous Si₃N₄ with 4.3 F and 4.3 NH per nm²", "what_changes": "the inhibitor", "about": "These values are gathered from the members' own records, and the series may have further members that aren't given here. A pair of members is compared in the methods that have both. The methods disagree on it if two put it in opposite orders, each by more than any stated margin, and it's otherwise too close to tell if one is within that margin. Signs are counted likewise. A percentage is null where the mean size is within the margin. Agreement between methods doesn't show that they're right.", "quantities": [{"quantity": "the whole molecule's adsorption energy, in eV", "methods_and_checks": ["Plane-wave PAW DFT on slabs in the DFT code. Learned potentials proposed the structures, r²SCAN+rVV10 converged them, and any other method is a single point on those. Energies have no zero-point terms. The fastest of the searched reactions is taken for each member, by transition-state theory at 250 °C and 10 Pa, so its sort can change along the series. No rate can exceed the gas's collisions with a site. A star marks what is bound to the surface, and an amorphous face is one small patch, whose sites may not be typical. A product can fall back until its by-product leaves, or until a further step uses it up, which is assumed to take a second. An H atom that splits off an arriving molecule on a metal is assumed not to return. This method's transition states missed our check against measurements: r²SCAN+rVV10 put 18 of 19, mostly of small molecules on silicon and metals, lower against the gas than experiments do, and was off by 0.38 eV on average (76% of their mean size, or 3.7 decades in a rate at 250 °C), and rev-vdW-DF2 by 0.30 eV (59%). A second check judged r²SCAN+rVV10's mean errors by pass marks that we fixed beforehand. Its measurements are mostly of small molecules, and its desorptions mostly of weakly bound ones, near 200 K. The 55 free-energy barriers to desorption from metals were 22% off, mostly too high, which passes, but is no better than guessing one value for all (rev-vdW-DF2 was 30% off, mostly too low, and misses). Without Au and Ag r²SCAN+rVV10's error is 32%, which would miss. The 31 on bare oxides and graphite were 18% off, which passes (rev-vdW-DF2 was 29% off, and misses). The 20 prefactors of desorption were 1.5 decades off, mostly too high, which only just passes, but is no better than guessing one value for all. The 16 free-energy barriers to a first reaction on metals were 26% off, mostly too low, which misses (rev-vdW-DF2 was 26% off, mostly too low, and misses). The 14 free-energy barriers to a layer's decomposition on metals were 51% off, mostly too high, which misses, and is no better than guessing one value for all (rev-vdW-DF2 was 50% off, and misses). The worst was four times too high, in a perfect layer that left its fragments no free site, and 3 more layers gave no value. The 10 chances that a precursor reacts at a collision were 4.2 decades off, too high in 8, which misses, and is no better than guessing one value for all (rev-vdW-DF2 was 4.0 decades off, too high in 8, and misses). About half of those references are our estimates from the dose that saturates a face, whereas the calculation is for its best site. The 12 chances that H₂ or CH₄ reacts at a collision with a metal were 1.6 decades off, too high in 12, which passes (rev-vdW-DF2 was 1.0 decades off, too high in 10, and passes). The 43 full layers' densities were 27% off, which misses. On metals the outcome was right for 42 of 43 molecules that react on heating, and 18 of 27 that leave whole, which misses. Another 5 of its slowest cases hadn't ended. No rate was checked for a precursor of Mo, Ru or Hf, on a native oxide, or for any precursor on a layer. These are calculated steps on ideal slabs, and no forecast of whether or where a film grows, even where the methods agree. A rule that we built on such steps called 22 of 50 published cases of selective deposition rightly (44%), where always saying “no selectivity” gets 25."], "members": [{"member": "BuSH [butanethiol]", "r²SCAN+rVV10": -0.7, "rev-vdW-DF2": -0.65, "optB88-vdW": -0.84, "HSE06-D3(BJ)": -0.8, "ωB97M-V": -0.78}, {"member": "SiMe₃(NMe₂) [(dimethylamino)trimethylsilane]", "r²SCAN+rVV10": -0.76, "rev-vdW-DF2": -0.7, "optB88-vdW": -0.91, "HSE06-D3(BJ)": -0.85, "ωB97M-V": -0.82}, {"member": "aniline", "r²SCAN+rVV10": -0.92, "rev-vdW-DF2": -0.84, "optB88-vdW": -0.98, "HSE06-D3(BJ)": -1.01, "ωB97M-V": -0.98}], "agreement": {"margin": 0.03, "all methods": {"on_each_member's_sign": {"agree": 3, "disagree": 0}, "on_each_pair's_order": {"agree": 3, "disagree": 0}}, "rev-vdW-DF2 against r²SCAN+rVV10": {"on_each_member's_sign": {"agree": 3, "disagree": 0}, "on_each_pair's_order": {"agree": 3, "disagree": 0}, "mean_difference": 0.0633, "mean_absolute_difference_as_percent_of_the_mean_size": 8.0, "mean_absolute_difference_in_changes_between_members_as_percent_of_their_mean_size": 13.6}, "optB88-vdW against r²SCAN+rVV10": {"on_each_member's_sign": {"agree": 3, "disagree": 0}, "on_each_pair's_order": {"agree": 3, "disagree": 0}, "mean_difference": -0.117, "mean_absolute_difference_as_percent_of_the_mean_size": 14.7, "mean_absolute_difference_in_changes_between_members_as_percent_of_their_mean_size": 40.9}, "HSE06-D3(BJ) against r²SCAN+rVV10": {"on_each_member's_sign": {"agree": 3, "disagree": 0}, "on_each_pair's_order": {"agree": 3, "disagree": 0}, "mean_difference": -0.0933, "mean_absolute_difference_as_percent_of_the_mean_size": 11.8, "mean_absolute_difference_in_changes_between_members_as_percent_of_their_mean_size": 4.5}, "ωB97M-V against r²SCAN+rVV10": {"on_each_member's_sign": {"agree": 3, "disagree": 0}, "on_each_pair's_order": {"agree": 3, "disagree": 0}, "mean_difference": -0.0667, "mean_absolute_difference_as_percent_of_the_mean_size": 8.4, "mean_absolute_difference_in_changes_between_members_as_percent_of_their_mean_size": 9.1}}}, {"quantity": "the energy of the fastest reaction's top, from the reactants, in eV", "methods_and_checks": ["Plane-wave PAW DFT on slabs in the DFT code. Learned potentials proposed the structures, r²SCAN+rVV10 converged them, and any other method is a single point on those. Energies have no zero-point terms. The fastest of the searched reactions is taken for each member, by transition-state theory at 250 °C and 10 Pa, so its sort can change along the series. No rate can exceed the gas's collisions with a site. A star marks what is bound to the surface, and an amorphous face is one small patch, whose sites may not be typical. A product can fall back until its by-product leaves, or until a further step uses it up, which is assumed to take a second. An H atom that splits off an arriving molecule on a metal is assumed not to return. This method's transition states missed our check against measurements: r²SCAN+rVV10 put 18 of 19, mostly of small molecules on silicon and metals, lower against the gas than experiments do, and was off by 0.38 eV on average (76% of their mean size, or 3.7 decades in a rate at 250 °C), and rev-vdW-DF2 by 0.30 eV (59%). A second check judged r²SCAN+rVV10's mean errors by pass marks that we fixed beforehand. Its measurements are mostly of small molecules, and its desorptions mostly of weakly bound ones, near 200 K. The 55 free-energy barriers to desorption from metals were 22% off, mostly too high, which passes, but is no better than guessing one value for all (rev-vdW-DF2 was 30% off, mostly too low, and misses). Without Au and Ag r²SCAN+rVV10's error is 32%, which would miss. The 31 on bare oxides and graphite were 18% off, which passes (rev-vdW-DF2 was 29% off, and misses). The 20 prefactors of desorption were 1.5 decades off, mostly too high, which only just passes, but is no better than guessing one value for all. The 16 free-energy barriers to a first reaction on metals were 26% off, mostly too low, which misses (rev-vdW-DF2 was 26% off, mostly too low, and misses). The 14 free-energy barriers to a layer's decomposition on metals were 51% off, mostly too high, which misses, and is no better than guessing one value for all (rev-vdW-DF2 was 50% off, and misses). The worst was four times too high, in a perfect layer that left its fragments no free site, and 3 more layers gave no value. The 10 chances that a precursor reacts at a collision were 4.2 decades off, too high in 8, which misses, and is no better than guessing one value for all (rev-vdW-DF2 was 4.0 decades off, too high in 8, and misses). About half of those references are our estimates from the dose that saturates a face, whereas the calculation is for its best site. The 12 chances that H₂ or CH₄ reacts at a collision with a metal were 1.6 decades off, too high in 12, which passes (rev-vdW-DF2 was 1.0 decades off, too high in 10, and passes). The 43 full layers' densities were 27% off, which misses. On metals the outcome was right for 42 of 43 molecules that react on heating, and 18 of 27 that leave whole, which misses. Another 5 of its slowest cases hadn't ended. No rate was checked for a precursor of Mo, Ru or Hf, on a native oxide, or for any precursor on a layer. These are calculated steps on ideal slabs, and no forecast of whether or where a film grows, even where the methods agree. A rule that we built on such steps called 22 of 50 published cases of selective deposition rightly (44%), where always saying “no selectivity” gets 25."], "members": [{"member": "BuSH [butanethiol]", "note": "BuSH → SBu* + H*, by S–H scission, opening one of the face's Si–N bonds.", "r²SCAN+rVV10": 0.27, "rev-vdW-DF2": 0.28, "optB88-vdW": 0.16, "HSE06-D3(BJ)": 0.22, "ωB97M-V": 0.47}, {"member": "SiMe₃(NMe₂) [(dimethylamino)trimethylsilane]", "note": "N–H* + SiMe₃(NMe₂) → N–SiMe₃* + HNMe₂.", "r²SCAN+rVV10": 0.39, "rev-vdW-DF2": 0.39, "optB88-vdW": 0.22, "HSE06-D3(BJ)": 0.31, "ωB97M-V": 0.31}, {"member": "aniline", "note": "aniline → NHPh* + H*, by N–H scission, opening one of the face's Si–N bonds.", "r²SCAN+rVV10": 0.21, "rev-vdW-DF2": 0.22, "optB88-vdW": 0.13, "HSE06-D3(BJ)": 0.15, "ωB97M-V": 0.19}], "agreement": {"margin": 0.03, "all methods": {"on_each_member's_sign": {"agree": 3, "disagree": 0}, "on_each_pair's_order": {"agree": 1, "disagree": 1, "too_close_to_tell": 1}}, "rev-vdW-DF2 against r²SCAN+rVV10": {"on_each_member's_sign": {"agree": 3, "disagree": 0}, "on_each_pair's_order": {"agree": 3, "disagree": 0}, "mean_difference": 0.00667, "mean_absolute_difference_as_percent_of_the_mean_size": 2.3, "mean_absolute_difference_in_changes_between_members_as_percent_of_their_mean_size": 5.6}, "optB88-vdW against r²SCAN+rVV10": {"on_each_member's_sign": {"agree": 3, "disagree": 0}, "on_each_pair's_order": {"agree": 2, "disagree": 0, "too_close_to_tell": 1}, "mean_difference": -0.12, "mean_absolute_difference_as_percent_of_the_mean_size": 41.4, "mean_absolute_difference_in_changes_between_members_as_percent_of_their_mean_size": 50.0}, "HSE06-D3(BJ) against r²SCAN+rVV10": {"on_each_member's_sign": {"agree": 3, "disagree": 0}, "on_each_pair's_order": {"agree": 3, "disagree": 0}, "mean_difference": -0.0633, "mean_absolute_difference_as_percent_of_the_mean_size": 21.8, "mean_absolute_difference_in_changes_between_members_as_percent_of_their_mean_size": 16.7}, "ωB97M-V against r²SCAN+rVV10": {"on_each_member's_sign": {"agree": 3, "disagree": 0}, "on_each_pair's_order": {"agree": 2, "disagree": 1}, "mean_difference": 0.0333, "mean_absolute_difference_as_percent_of_the_mean_size": 34.5, "mean_absolute_difference_in_changes_between_members_as_percent_of_their_mean_size": 155.6}}}, {"quantity": "the fastest reaction's barrier from the bound molecule, in eV", "methods_and_checks": ["Plane-wave PAW DFT on slabs in the DFT code. Learned potentials proposed the structures, r²SCAN+rVV10 converged them, and any other method is a single point on those. Energies have no zero-point terms. The fastest of the searched reactions is taken for each member, by transition-state theory at 250 °C and 10 Pa, so its sort can change along the series. No rate can exceed the gas's collisions with a site. A star marks what is bound to the surface, and an amorphous face is one small patch, whose sites may not be typical. A product can fall back until its by-product leaves, or until a further step uses it up, which is assumed to take a second. An H atom that splits off an arriving molecule on a metal is assumed not to return. This method's transition states missed our check against measurements: r²SCAN+rVV10 put 18 of 19, mostly of small molecules on silicon and metals, lower against the gas than experiments do, and was off by 0.38 eV on average (76% of their mean size, or 3.7 decades in a rate at 250 °C), and rev-vdW-DF2 by 0.30 eV (59%). A second check judged r²SCAN+rVV10's mean errors by pass marks that we fixed beforehand. Its measurements are mostly of small molecules, and its desorptions mostly of weakly bound ones, near 200 K. The 55 free-energy barriers to desorption from metals were 22% off, mostly too high, which passes, but is no better than guessing one value for all (rev-vdW-DF2 was 30% off, mostly too low, and misses). Without Au and Ag r²SCAN+rVV10's error is 32%, which would miss. The 31 on bare oxides and graphite were 18% off, which passes (rev-vdW-DF2 was 29% off, and misses). The 20 prefactors of desorption were 1.5 decades off, mostly too high, which only just passes, but is no better than guessing one value for all. The 16 free-energy barriers to a first reaction on metals were 26% off, mostly too low, which misses (rev-vdW-DF2 was 26% off, mostly too low, and misses). The 14 free-energy barriers to a layer's decomposition on metals were 51% off, mostly too high, which misses, and is no better than guessing one value for all (rev-vdW-DF2 was 50% off, and misses). The worst was four times too high, in a perfect layer that left its fragments no free site, and 3 more layers gave no value. The 10 chances that a precursor reacts at a collision were 4.2 decades off, too high in 8, which misses, and is no better than guessing one value for all (rev-vdW-DF2 was 4.0 decades off, too high in 8, and misses). About half of those references are our estimates from the dose that saturates a face, whereas the calculation is for its best site. The 12 chances that H₂ or CH₄ reacts at a collision with a metal were 1.6 decades off, too high in 12, which passes (rev-vdW-DF2 was 1.0 decades off, too high in 10, and passes). The 43 full layers' densities were 27% off, which misses. On metals the outcome was right for 42 of 43 molecules that react on heating, and 18 of 27 that leave whole, which misses. Another 5 of its slowest cases hadn't ended. No rate was checked for a precursor of Mo, Ru or Hf, on a native oxide, or for any precursor on a layer. These are calculated steps on ideal slabs, and no forecast of whether or where a film grows, even where the methods agree. A rule that we built on such steps called 22 of 50 published cases of selective deposition rightly (44%), where always saying “no selectivity” gets 25."], "members": [{"member": "BuSH [butanethiol]", "note": "BuSH → SBu* + H*, by S–H scission, opening one of the face's Si–N bonds.", "r²SCAN+rVV10": 0.97, "rev-vdW-DF2": 0.92, "optB88-vdW": 0.99, "HSE06-D3(BJ)": 1.02, "ωB97M-V": 1.24}, {"member": "SiMe₃(NMe₂) [(dimethylamino)trimethylsilane]", "note": "N–H* + SiMe₃(NMe₂) → N–SiMe₃* + HNMe₂.", "r²SCAN+rVV10": 1.15, "rev-vdW-DF2": 1.09, "optB88-vdW": 1.13, "HSE06-D3(BJ)": 1.16, "ωB97M-V": 1.13}, {"member": "aniline", "note": "aniline → NHPh* + H*, by N–H scission, opening one of the face's Si–N bonds.", "r²SCAN+rVV10": 1.13, "rev-vdW-DF2": 1.06, "optB88-vdW": 1.12, "HSE06-D3(BJ)": 1.16, "ωB97M-V": 1.17}], "agreement": {"margin": 0.03, "all methods": {"on_each_member's_sign": {"agree": 3, "disagree": 0}, "on_each_pair's_order": {"agree": 0, "disagree": 2, "too_close_to_tell": 1}}, "rev-vdW-DF2 against r²SCAN+rVV10": {"on_each_member's_sign": {"agree": 3, "disagree": 0}, "on_each_pair's_order": {"agree": 2, "disagree": 0, "too_close_to_tell": 1}, "mean_difference": -0.06, "mean_absolute_difference_as_percent_of_the_mean_size": 5.5, "mean_absolute_difference_in_changes_between_members_as_percent_of_their_mean_size": 11.1}, "optB88-vdW against r²SCAN+rVV10": {"on_each_member's_sign": {"agree": 3, "disagree": 0}, "on_each_pair's_order": {"agree": 2, "disagree": 0, "too_close_to_tell": 1}, "mean_difference": -0.00333, "mean_absolute_difference_as_percent_of_the_mean_size": 1.5, "mean_absolute_difference_in_changes_between_members_as_percent_of_their_mean_size": 22.2}, "HSE06-D3(BJ) against r²SCAN+rVV10": {"on_each_member's_sign": {"agree": 3, "disagree": 0}, "on_each_pair's_order": {"agree": 2, "disagree": 0, "too_close_to_tell": 1}, "mean_difference": 0.03, "mean_absolute_difference_as_percent_of_the_mean_size": 2.8, "mean_absolute_difference_in_changes_between_members_as_percent_of_their_mean_size": 22.2}, "ωB97M-V against r²SCAN+rVV10": {"on_each_member's_sign": {"agree": 3, "disagree": 0}, "on_each_pair's_order": {"agree": 0, "disagree": 2, "too_close_to_tell": 1}, "mean_difference": 0.0967, "mean_absolute_difference_as_percent_of_the_mean_size": 10.2, "mean_absolute_difference_in_changes_between_members_as_percent_of_their_mean_size": 161.1}}}, {"quantity": "the fastest reaction's effective free-energy barrier G at 250 °C and 10 Pa, in eV, such that its rate for a site is (kT/h) exp(−G/kT)", "methods_and_checks": ["Plane-wave PAW DFT on slabs in the DFT code. Learned potentials proposed the structures, r²SCAN+rVV10 converged them, and any other method is a single point on those. Energies have no zero-point terms. The fastest of the searched reactions is taken for each member, by transition-state theory at 250 °C and 10 Pa, so its sort can change along the series. No rate can exceed the gas's collisions with a site. A star marks what is bound to the surface, and an amorphous face is one small patch, whose sites may not be typical. A product can fall back until its by-product leaves, or until a further step uses it up, which is assumed to take a second. An H atom that splits off an arriving molecule on a metal is assumed not to return. This method's transition states missed our check against measurements: r²SCAN+rVV10 put 18 of 19, mostly of small molecules on silicon and metals, lower against the gas than experiments do, and was off by 0.38 eV on average (76% of their mean size, or 3.7 decades in a rate at 250 °C), and rev-vdW-DF2 by 0.30 eV (59%). A second check judged r²SCAN+rVV10's mean errors by pass marks that we fixed beforehand. Its measurements are mostly of small molecules, and its desorptions mostly of weakly bound ones, near 200 K. The 55 free-energy barriers to desorption from metals were 22% off, mostly too high, which passes, but is no better than guessing one value for all (rev-vdW-DF2 was 30% off, mostly too low, and misses). Without Au and Ag r²SCAN+rVV10's error is 32%, which would miss. The 31 on bare oxides and graphite were 18% off, which passes (rev-vdW-DF2 was 29% off, and misses). The 20 prefactors of desorption were 1.5 decades off, mostly too high, which only just passes, but is no better than guessing one value for all. The 16 free-energy barriers to a first reaction on metals were 26% off, mostly too low, which misses (rev-vdW-DF2 was 26% off, mostly too low, and misses). The 14 free-energy barriers to a layer's decomposition on metals were 51% off, mostly too high, which misses, and is no better than guessing one value for all (rev-vdW-DF2 was 50% off, and misses). The worst was four times too high, in a perfect layer that left its fragments no free site, and 3 more layers gave no value. The 10 chances that a precursor reacts at a collision were 4.2 decades off, too high in 8, which misses, and is no better than guessing one value for all (rev-vdW-DF2 was 4.0 decades off, too high in 8, and misses). About half of those references are our estimates from the dose that saturates a face, whereas the calculation is for its best site. The 12 chances that H₂ or CH₄ reacts at a collision with a metal were 1.6 decades off, too high in 12, which passes (rev-vdW-DF2 was 1.0 decades off, too high in 10, and passes). The 43 full layers' densities were 27% off, which misses. On metals the outcome was right for 42 of 43 molecules that react on heating, and 18 of 27 that leave whole, which misses. Another 5 of its slowest cases hadn't ended. No rate was checked for a precursor of Mo, Ru or Hf, on a native oxide, or for any precursor on a layer. These are calculated steps on ideal slabs, and no forecast of whether or where a film grows, even where the methods agree. A rule that we built on such steps called 22 of 50 published cases of selective deposition rightly (44%), where always saying “no selectivity” gets 25."], "members": [{"member": "BuSH [butanethiol]", "note": "BuSH → SBu* + H*, by S–H scission, opening one of the face's Si–N bonds. No value is given, since a reaction is crossed far faster than any lasts, so that the rate would rest on what happens next."}, {"member": "SiMe₃(NMe₂) [(dimethylamino)trimethylsilane]", "note": "N–H* + SiMe₃(NMe₂) → N–SiMe₃* + HNMe₂. In r²SCAN+rVV10 that rate is 10^-7.3 s⁻¹.", "r²SCAN+rVV10": 2.11, "rev-vdW-DF2": 2.12, "optB88-vdW": 1.95, "HSE06-D3(BJ)": 2.03, "ωB97M-V": 2.04}, {"member": "aniline", "note": "aniline → NHPh* + H*, by N–H scission, opening one of the face's Si–N bonds. In r²SCAN+rVV10 that rate is 10^-4.3 s⁻¹.", "r²SCAN+rVV10": 1.8, "rev-vdW-DF2": 1.83, "optB88-vdW": 1.72, "HSE06-D3(BJ)": 1.74, "ωB97M-V": 1.78}], "agreement": {"margin": 0.05, "all methods": {"on_each_member's_sign": {"agree": 2, "disagree": 0}, "on_each_pair's_order": {"agree": 1, "disagree": 0}}, "rev-vdW-DF2 against r²SCAN+rVV10": {"on_each_member's_sign": {"agree": 2, "disagree": 0}, "on_each_pair's_order": {"agree": 1, "disagree": 0}, "mean_difference": 0.02, "mean_absolute_difference_as_percent_of_the_mean_size": 1.0, "mean_absolute_difference_in_changes_between_members_as_percent_of_their_mean_size": 6.5}, "optB88-vdW against r²SCAN+rVV10": {"on_each_member's_sign": {"agree": 2, "disagree": 0}, "on_each_pair's_order": {"agree": 1, "disagree": 0}, "mean_difference": -0.12, "mean_absolute_difference_as_percent_of_the_mean_size": 6.1, "mean_absolute_difference_in_changes_between_members_as_percent_of_their_mean_size": 25.8}, "HSE06-D3(BJ) against r²SCAN+rVV10": {"on_each_member's_sign": {"agree": 2, "disagree": 0}, "on_each_pair's_order": {"agree": 1, "disagree": 0}, "mean_difference": -0.07, "mean_absolute_difference_as_percent_of_the_mean_size": 3.6, "mean_absolute_difference_in_changes_between_members_as_percent_of_their_mean_size": 6.5}, "ωB97M-V against r²SCAN+rVV10": {"on_each_member's_sign": {"agree": 2, "disagree": 0}, "on_each_pair's_order": {"agree": 1, "disagree": 0}, "mean_difference": -0.045, "mean_absolute_difference_as_percent_of_the_mean_size": 2.3, "mean_absolute_difference_in_changes_between_members_as_percent_of_their_mean_size": 16.1}}}]}